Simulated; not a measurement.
{"formula": "Tl2UPuO6", "space_group": "Fm-3m", "property": "refractive index and optical absorption", "method": {"name": "r²SCAN by independent particles, moved to HSE06's gap, without excitons, local fields, phonons or spin–orbit coupling", "program": "dft", "known_error": "We have no test on magnets, and in our tests on 54 other crystals with direct gaps over 1.2 eV, it missed the refractive index measured below the gap by 3% on average."}, "notes": ["Spin–orbit coupling, which is left out, splits a partly filled f shell, and may change the gap and this spectrum markedly.", "The onsets share the error of HSE06's gap. We have no test on such magnets, and in our tests on four magnetic dioxides of actinides HSE06 missed the measured gap by 0.3 eV on average.", "The remaining notes are on the crystal's structure and ground state.", "A partly filled 5f shell has several states in r²SCAN, and a calculation can end in one that is up to 0.1 eV per atom above the lowest, with another gap and another ranking of the magnetic orders.", "r²SCAN puts the filled 5f levels of plutonium too high and the empty ones too low, so the real gap may be much wider than r²SCAN's, as it was by 1.5 to 2 eV in our tests of three dioxides.", "The ground state's two gaps alone don't show whether spin–orbit coupling has inverted the bands.", "With spin–orbit coupling a gap in r²SCAN is usually too narrow, unless the bands are inverted, so it needn't be nearer the real one than the gap without.", "r²SCAN can choose the wrong magnetic order, or give one to a crystal that really has none."], "caution": "Some of these results are doubtful; see the notes after them.", "values": {"refractive_index_at_long_wavelengths": 2.35, "electronic_permittivity": 5.53, "refractive_index_at_589_nm": 2.46, "abbe_number": 14, "onset_of_direct_absorption_at_1_per_μm_eV": 2.86, "onset_above_band_gap_eV": 0.26, "onset_of_direct_absorption_at_10_per_μm_eV": 3.65, "direct_absorption_at_589_nm_per_μm": 0, "efficiency_of_an_ideal_solar_cell_0.5_μm_thick_by_direct_absorption_percent": 5.7}, "structure": {"cell": {"a": 8.663}, "sites": [["Tl", "8c", 0.25, 0.25, 0.25], ["U", "4a", 0, 0, 0], ["Pu", "4b", 0.5, 0.5, 0.5], ["O", "24e", 0.2417, 0, 0]], "relaxed_in": "r²SCAN", "starting_structure": "a calculated one from the Alexandria database"}, "ground_state": {"method": "r²SCAN", "program": "dft", "energy_above_hull_meV_per_atom": 64, "magnetic_order": "ferromagnetic"}, "notes_on_the_results": {"notes": ["Every transition is moved up by 1.76 eV, which makes the least direct gap 2.76 eV, as in HSE06. The band gap in HSE06 is 2.60 eV, and without a phonon or the flip of a spin nothing is absorbed between the two.", "The transition across r²SCAN's least direct gap, at X, is forbidden or nearly so: its Kane energy 2|p|²/m is under 0.01 eV. The first transition at that point whose mean Kane energy is 1 eV or more lies 2.17 eV higher.", "Some polarisation reaches 1 per μm at 2.83 eV, and at 2.96 eV all of them do, a spread of 0.13 eV.", "Up to 10 eV, the mean ε₂, smoothed by 0.1 eV, has peaks of 2.9 at 4.0 eV, 5.1 at 5.1 eV, 9.1 at 7.5 eV and 8.7 at 8.2 eV.", "Sunlight (AM1.5G) offers 5.1 mA/cm² above the band gap of 2.60 eV, of which a film 500 nm thick on a mirror, with no reflection at its front, absorbs 2.7 by direct transitions. With only the radiative loss of a perfect absorber with that gap, a film's efficiency would be 5.7%. That is as uncertain as the absorption near the edge.", "The shift exceeds the gap that it corrects, so the strength of the absorption near the edge is uncertain. Where that absorption is strong, the index is uncertain too, even at long wavelengths. In a magnet one shift for all transitions is crude, and those within an ion's own shell, which colour many such crystals, are missing. Its magnetic order, with its orbitals, has less symmetry than the given structure, and so adds to any difference between polarisations. Domains, or warmth, would average that part out. With Tl, uranium and Pu, spin–orbit coupling could lower the edge by anything from almost nothing to about 1.2 eV, and no value from this spectrum is corrected for that. If p, d or f levels of Tl, uranium and Pu form a band edge, spin–orbit coupling mixes them, which can brighten a weak or forbidden transition, though not one that parity forbids, and can shrink the spread between polarisations. r²SCAN misplaces the f levels of uranium and Pu, so the transitions from or to them are unreliable.", "The order of its spins splits polarisations that the given structure makes alike, so the spread of the onsets is unsure, and the birefringence may owe something to that order.", "The remaining notes are on the crystal's structure and ground state.", "The ground state's moments on plutonium are the spins alone, without the orbital moments that spin–orbit coupling brings. The real moments on plutonium, and their order, may be quite different, or they may vanish.", "A distortion to a lower symmetry strains the crystal by up to 0.7% and shifts atoms by up to 0.03 Å, which is averaged out in the structure that is given."]}, "run_times": {"this_property": ["HSE06 single point with band energies, 2 runs (10 atoms, 48 k-points, bands at 4 k-points, spin-polarised): 2.8 to 3.9 min each on 16 vCPUs (Intel Xeon).", "PBEsol+U single point, 2 runs (10 atoms, 16 k-points, spin-polarised): 11 to 20 s each on 4 vCPUs (Intel Xeon).", "PBEsol+U search for the lowest filling of the orbitals (10 atoms, 16 k-points, spin-polarised, light settings): 1.8 min on 4 vCPUs (Intel Xeon).", "r²SCAN single point with independent-particle optics, 2 runs (10 atoms, 6×6×6 k-mesh, spin-polarised): 60 s (1 k-point for the optics, 38 empty bands) and 6.8 min (58 empty bands, k·p interpolation between the k-points) on 16 vCPUs (Intel Xeon).", "Together these used 4.0 vCPU-hours."]}}